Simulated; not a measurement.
{"formula": "BaSc2S4", "space_group": "Cmcm", "property": "refractive index and optical absorption", "method": {"name": "r²SCAN by independent particles, moved to HSE06's gap, without excitons, local fields, phonons or spin–orbit coupling", "program": "dft", "known_error": "In our tests on 54 crystals with direct gaps over 1.2 eV, it missed the refractive index measured below the gap by 3% on average, while Abbe numbers were about a quarter too high, and absorption near the edge was often only half the measured."}, "notes": ["The onsets share the error of HSE06's gap. In our tests on 150 semiconductors to which it gave 1 to 4 eV, HSE06 missed the measured gap by 0.3 eV on average, and was up to about 1 eV too narrow in ionic ones.", "Coordinates of k are in the reciprocal axes of the conventional cell.", "The remaining notes are on the crystal's structure and ground state.", "The gap in r²SCAN is typically 20 to 30% too narrow, by our tests."], "caution": "The crystal's structure or ground state is in some doubt; see the notes after the results.", "values": {"refractive_index_at_long_wavelengths": 2.52, "electronic_permittivity": 6.37, "refractive_index_at_589_nm": 2.74, "refractive_index_at_589_nm_by_polarisation": {"along a": 2.75, "along b": 2.68, "along c": 2.78}, "birefringence_at_long_wavelengths": 0.08, "birefringence_at_589_nm": 0.104, "abbe_number": null, "onset_of_direct_absorption_at_1_per_μm_eV": 2.46, "onset_above_band_gap_eV": 0.67, "onset_of_direct_absorption_at_10_per_μm_eV": 3.4, "direct_absorption_at_589_nm_per_μm": 0, "efficiency_of_an_ideal_solar_cell_0.5_μm_thick_by_direct_absorption_percent": 9.4}, "structure": {"cell": {"a": 3.881, "b": 12.588, "c": 13.099}, "sites": [["Ba", "4c", 0, 0.1087, 0.25], ["Sc", "8f", 0, 0.3642, 0.0658], ["S", "4a", 0, 0, 0], ["S", "4c", 0, 0.4208, 0.25], ["S", "8f", 0, 0.2649, 0.6053]], "relaxed_in": "r²SCAN", "starting_structure": "a calculated one from the Alexandria database"}, "ground_state": {"method": "r²SCAN", "program": "dft", "energy_above_hull_meV_per_atom": 37, "magnetic_order": "none"}, "notes_on_the_results": {"notes": ["Every transition is moved up by 0.62 eV, which makes the least direct gap 2.14 eV, as in HSE06. The band gap in HSE06 is 1.79 eV, and without phonons nothing is absorbed between the two.", "The transition across r²SCAN's least direct gap, at a point near k = (0, 0.92, 0.25), is weak: its Kane energy 2|p|²/m is 0.03 eV, as a mean over polarisations (0.00 along a, 0.07 along b and 0.00 along c). The first transition at that point whose mean Kane energy is 1 eV or more lies 1.17 eV higher.", "Direct absorption that is under 1 per μm, but can still matter in a thick piece, begins at the least direct gap of 2.14 eV.", "Some polarisation reaches 1 per μm at 2.43 eV, and at 2.90 eV all of them do, a spread of 0.48 eV. By axis, it is first reached at 2.43 eV along a, 2.53 eV along b and 2.90 eV along c.", "Up to 9 eV, the mean ε₂, smoothed by 0.1 eV, has peaks of 8.7 at 3.8 eV and 7.0 at 7.6 eV.", "The mean index rises by 0.1938 from 656 to 486 nm, for an Abbe number of 9.0, which doesn't count, since the crystal absorbs at or near those wavelengths.", "Sunlight (AM1.5G) offers 19.9 mA/cm² above the band gap of 1.79 eV, of which a film 500 nm thick on a mirror, with no reflection at its front, absorbs 7.0 by direct transitions. With only the radiative loss of a perfect absorber with that gap, a film's efficiency would be 9.4%. With so indirect a gap a real film also absorbs with a phonon's help, as silicon does, and could be far more efficient.", "The remaining notes are on the crystal's structure and ground state.", "The crystal lies 37 meV per atom above another structure of this formula, one built by analogy with a form of SrSc₂S₄, in space group Pnma."]}, "run_times": {"this_property": ["HSE06 single point with band energies (14 atoms, 54 k-points, bands at 3 k-points): 27 s on 16 vCPUs (AMD EPYC).", "r²SCAN single point with independent-particle optics (14 atoms, 80 k-points, 40-point k-mesh for the optics, 146 bands, k·p interpolation between the k-points): 88 s on 4 vCPUs (AMD EPYC).", "r²SCAN single point with independent-particle optics (14 atoms, 80 k-points, 1 k-point for the optics, 54 empty bands): 25 s on 4 vCPUs (AMD EPYC).", "Together these used 15 vCPU-minutes."]}}